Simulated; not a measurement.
{"formula": "Sr2MnSi2O7", "space_group": "P-42_1m", "property": "electronic permittivity and Born charges", "method": {"name": "HSE06 perturbation theory, with the ions held, on the structure from r²SCAN+U (U = 1.7 eV on Mn), in its magnetic order", "program": "dft", "known_error": "In our tests of HSE06 on 15 magnetic insulators, beside four in which it gave no value or didn't finish, the electronic permittivity was typically 6% from the measured one, and no crystal's mean error was much over 10%, except in two compounds of Eu, whose values were 20 and 51% too high."}, "notes": ["The indices and the reflectance, at normal incidence, hold well below the gap and above the vibrations, and the polarisability is by Clausius and Mossotti's relation. A single permittivity is a mean over directions, and the single index and the reflectance follow from the mean electronic permittivity. The principal indices are listed lowest first, and the birefringence is their spread.", "Tensors have x along a and y in the plane of a and b, and a Born tensor is that of the atom at its site's listed position, with a row for each direction of the field. An element's sites are numbered in the structure's order.", "The structure's stability wasn't tested in HSE06.", "The remaining notes are on the crystal's structure and ground state.", "In our tests on oxides of divalent Mn or Ni, the gap in r²SCAN with a U was mostly too narrow, by up to 1.8 eV.", "r²SCAN+U can choose the wrong magnetic order, or give one to a crystal that really has none."], "values": {"electronic_permittivity": 2.75, "refractive_index": 1.66, "principal_refractive_indices": [1.646, 1.664, 1.664], "birefringence": 0.019, "reflectance_below_the_gap": 0.061, "electronic_polarisability_Å3_per_formula_unit": 15.0, "electronic_permittivity_tensor": [[2.77, 0, 0], [0, 2.77, 0], [0, 0, 2.71]], "born_charges_e": [{"site": "Sr", "mean": 2.47, "tensor": [[2.42, 0.21, -0.13], [0.21, 2.42, -0.13], [-0.1, -0.1, 2.57]]}, {"site": "Mn", "mean": 2.06, "tensor": [[2.31, 0, 0], [0, 2.31, 0], [0, 0, 1.54]]}, {"site": "Si", "mean": 2.92, "tensor": [[2.94, 0.01, -0.01], [0.01, 2.94, -0.01], [0.01, 0.01, 2.87]]}, {"site": "O1", "mean": -1.94, "tensor": [[-2.15, 0.79, 0], [0.79, -2.15, 0], [0, 0, -1.53]]}, {"site": "O2", "mean": -1.79, "tensor": [[-1.57, -0.07, -0.05], [-0.07, -1.57, -0.05], [-0.01, -0.01, -2.22]]}, {"site": "O3", "mean": -1.83, "tensor": [[-1.66, -0.25, 0.07], [-0.3, -2.22, -0.06], [0.06, 0.01, -1.61]]}]}, "structure": {"cell": {"a": 8.143, "c": 5.157}, "sites": [["Sr", "4e", 0.1665, 0.6665, 0.4938], ["Mn", "2a", 0, 0, 0], ["Si", "4e", 0.3633, 0.8633, 0.0616], ["O", "2c", 0, 0.5, 0.8336], ["O", "4e", 0.3601, 0.8601, 0.7511], ["O", "8f", 0.0784, 0.196, 0.7915]], "relaxed_in": "r²SCAN+U (U = 1.7 eV on Mn)", "starting_structure": "a measured one from the Crystallography Open Database"}, "ground_state": {"method": "r²SCAN+U", "program": "dft", "energy_above_hull_meV_per_atom": 0, "magnetic_order": "antiferromagnetic"}, "run_times": {"this_property": ["HSE06 single point (24 atoms, 8 k-points, spin-polarised): 32 s on 16 vCPUs (AMD EPYC).", "HSE06 DFPT permittivity and Born charges with their ground state (24 atoms, 8 k-points, spin-polarised): 6.2 min on 16 vCPUs (Intel Xeon).", "Together these used 1.8 vCPU-hours."]}}